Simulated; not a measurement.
{"formula": "CuIn3P2S2", "space_group": "P-4m2", "property": "orbital make-up of the electronic states", "method": {"name": "r²SCAN, with Löwdin's projections of the states", "program": "our DFT code", "known_error": "In our tests on 61 crystals, our DFT code and VASP agreed within 0.05 eV on a centre and 1 point on a share nine times in ten, but another choice of orbitals often changes a share by 10 to 60% of itself, and typically moves a centre by 0.1 eV, or by 0.3 for an early metal's d and 0.7 for a metal's p."}, "notes": ["Our DFT code projects the states on free atoms' orbitals, made orthogonal by Löwdin's method, and our own script averages over energy, so counts and shares are approximate.", "A shell's centre is the mean energy of the middle 80% of its filled states, over all its element's atoms, and its marks are the means around their 10% and 90% points. Its count includes its share of the bonds, so a formally empty shell has one too.", "The shares of the highest filled and the lowest empty state are means over any states that are degenerate with them. Those within 0.3 eV can differ, since a flatter band nearby can outweigh that state.", "The rest of the states lies in shells that aren't named, such as most elements' outer s, or in no orbital, as between the atoms. At the lowest empty state it is so large that the named shells are a poor description. Most metals' empty p shells aren't projected on, so their neighbours' counts and shares take in part of that weight.", "These states are calculated without spin–orbit coupling, which would split In 5p.", "The remaining notes are on the crystal's structure and ground state.", "r²SCAN puts Cu's and Ag's filled d levels too high, so such a compound's gap is typically 0.6 to 1.1 eV too narrow, and can close."], "caution": "Some of these results are doubtful; see the notes after them.", "structure": {"cell": {"a": 4.083, "c": 11.26}, "sites": [["Cu", "1a", 0, 0, 0], ["In", "1d", 0, 0, 0.5], ["In", "2f", 0.5, 0.5, 0.2326], ["P", "2g", 0, 0.5, 0.3659], ["S", "2g", 0, 0.5, 0.898]], "relaxed_in": "r²SCAN", "starting_structure": "a calculated one, made by putting other elements into a structure from the Materials Project or the Crystallography Open Database and relaxing it with the learned potential PET-OMat"}, "values": {"filled_shells": {"Cu 3d": {"electrons_per_atom": 9.8, "centre_eV": -1.45, "lower_mark_eV": -3.5, "upper_mark_eV": -0.5}, "In 5s": {"electrons_per_atom": 1.0, "centre_eV": -6.79, "lower_mark_eV": -12.1, "upper_mark_eV": -3.7}, "In 5p": {"electrons_per_atom": 1.6, "centre_eV": null, "lower_mark_eV": null, "upper_mark_eV": -2.0}, "P 3p": {"electrons_per_atom": 3.9, "centre_eV": -3.32, "lower_mark_eV": -6.3, "upper_mark_eV": -1.6}, "S 3p": {"electrons_per_atom": 4.8, "centre_eV": -3.85, "lower_mark_eV": -5.9, "upper_mark_eV": -1.2}}, "shares_within_0.3_eV_of_the_valence_band_top_percent": {"Cu 3d": 54, "S 3p": 30, "P 3p": 10, "In 5p": 2, "In 5s": 1, "the rest": 4}, "shares_within_0.3_eV_of_the_conduction_band_bottom_percent": {"In 5s": 44, "S 3p": 11, "P 3p": 4, "In 5p": 4, "Cu 3d": 3, "the rest": 33}, "shares_of_the_highest_filled_state_percent": {"Cu 3d": 49, "S 3p": 29, "P 3p": 15, "In 5p": 1, "the rest": 5}, "shares_of_the_lowest_empty_state_percent": {"In 5s": 50, "S 3p": 6, "In 5p": 3, "Cu 3d": 1, "the rest": 40}}, "ground_state": {"method": "r²SCAN", "program": "our DFT code", "energy_above_hull_meV_per_atom": 15, "magnetic_order": "none"}, "notes_on_the_results": {"notes": ["Part of In 5p lies far down, among the s bands, which pull its lower mark down to −12.3 eV, and can pull its centre too, which comes out at −5.39 eV, so neither is given as a value.", "Energies are from the valence-band top, and states are counted down to −12 eV, or −17 for In 5s, In 5p, P 3p and S 3p. A shell may have gaps between its marks, so its centre is a mean and needn't be a level. Weight in a distant band can pull a mark far out, and the centre too.", "At the conduction-band bottom the band is so light that few k-points lie near it, so the shares within 0.3 eV of it may be off by 10 points."]}, "run_times": {"this_property": ["Our DFT code, r²SCAN single point with density of states (8 atoms, 147 k-points, 980-point k-mesh for the density of states): 11 s on 16 vCPUs (Intel Xeon)."]}}